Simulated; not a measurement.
{"formula": "MgMnTe2", "space_group": "P-4m2", "property": "magnetic ground state among collinear orders", "method": {"name": "r²SCAN+rVV10", "program": "dft", "known_error": "On insulators without a U in our tests, it told rightly whether a magnet has a net moment or is an antiferromagnet in 124 of 135, missed measured ordered moments by 0.4 μB on average, and gave an order to 9 of 22 that really have none. Its competing phases and elements may have used one too. Put on one zero, their energies agreed within 0.13 meV per atom in nine of ten, but about one magnetic run in fifty ended in another state."}, "notes": ["The moments are spins alone, and a site's is that within a sphere whose radius is about 0.4 of its atom's shortest bond.", "The values with spin–orbit coupling rest on a further run, with no atom moved and the spins started along c. All the others leave it out.", "Without a U, the gap in r²SCAN+rVV10 of a compound with moments on an open d shell can be several times too narrow.", "With spin–orbit coupling a gap in r²SCAN+rVV10 is usually too narrow, so it needn't be nearer the real one than the gap without."], "caution": "Some of these results are doubtful; see the notes after them.", "structure": {"cell": {"a": 4.495, "c": 6.363}, "sites": [["Mg", "1a", 0, 0, 0], ["Mn", "1c", 0.5, 0.5, 0.5], ["Te", "2g", 0, 0.5, 0.2576]], "relaxed_in": "r²SCAN+rVV10", "starting_structure": "a calculated one from the Materials Project"}, "values": {"magnetic_order": "antiferromagnetic", "kind_of_order_is_decided_in_this_method": true, "net_moment_μB_per_formula_unit": 0.0, "site_moments_μB": {"Mn": [4.36, -4.36]}, "with_spin_orbit": {"sizes_of_spin_moments_μB": {"Mn": 4.36}}, "without_it_on_the_same_k_points": {"sizes_of_spin_moments_μB": {"Mn": 4.36}}, "list_of_orders": [{"order": "the ground state's order (spins opposed in all of the Mn–Mn pairs at 4.52 Å, all at 6.36 Å and none at 6.39 Å)", "energy_meV_per_magnetic_atom": -57}, {"order": "spins opposed in all of the Mn–Mn pairs at 4.52 Å, none at 6.36 Å and none at 6.39 Å", "energy_meV_per_magnetic_atom": -53}, {"order": "spins opposed in half of the Mn–Mn pairs at 4.52 Å, none at 6.36 Å and all at 6.39 Å", "energy_meV_per_magnetic_atom": -31}, {"order": "spins opposed in half of the Mn–Mn pairs at 4.52 Å, all at 6.36 Å and all at 6.39 Å", "energy_meV_per_magnetic_atom": -27}, {"order": "parallel spins", "energy_meV_per_magnetic_atom": 0}]}, "ground_state": {"method": "r²SCAN+rVV10", "program": "dft", "energy_above_hull_meV_per_atom": 19}, "notes_on_the_results": {"notes": ["By their coarse meshes of k-points, the list's energies can be several meV off.", "Spins are opposed in all of the Mn–Mn pairs at 4.49 Å and in 1/3 at 6.36 Å. The spins form alternating (111) layers, 2.8 Å apart.", "This is the lowest state found from six collinear starts. The list's distances and energies, per Mn, are from rougher runs with fewer k-points, on the structure relaxed from parallel spins. With the two compared states relaxed and with the full k-points, this state lies 59 meV per Mn below parallel spins. The list leaves out further states, from −5.0 up."]}}